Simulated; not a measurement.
{"material": "amorphous Tb₁O₁.₂₉N₀.₁₄ on Si₃Ge", "family": "amorphous insulators on silicon, germanium and other cubic channels", "design": {"channel": "Si3Ge", "host": "Tb", "guest": null, "share": 0.5, "nitrogen": 0.1}, "what": "one periodic stack of amorphous Tb₁O₁.₂₉N₀.₁₄ and Si₃Ge(001), with two interfaces", "formula": "Tb46Ge24N8O73Si64", "method": "A stack is periodic, with two abrupt interfaces on Si₃Ge(001), and has no native oxide, interlayer, hydrogen or fixed charge. The insulator has just enough extra anions to take the electrons of the faces' cut bonds. The channel is an unstrained, ordered cell of eight atoms, and not a random alloy. The insulator was melted and quenched between the faces by the learned potential PET-MAD, with every mass set to 25 u, under restraints that keep the channel whole, its back bonds free of anions, the anions apart and the film unpolarised. Then r²SCAN relaxed it for up to about eight steps at one k-point, with the channel's inner planes held, and lined up the two sides by the potentials at their atoms. The insulator's edges are medians over 6 cells of the glass alone, which PET-MAD quenched and r²SCAN relaxed. They are from PBE0 with 1/ε∞ of exact exchange, in one snapshot of PET-MAD's zero-point and 300 K vibrations. The channel's edges are HSE06's at r²SCAN's lattice, with the valence edge raised as spin–orbit coupling raises r²SCAN's. The code is our DFT code, but for the channel's lattice and spin–orbit shift and the glass's ε∞, which are VASP's.", "check_against_measurements": {"summary": "This method failed its check, against internal photoemission from one group on 12 channels and photoemission from seven groups on silicon. Between channels, a change in the insulator's conduction edge over the channel's valence edge was 0.68 eV off (root mean square), where 0.5 was allowed and predicting no change gives 0.70. A change of insulator was 0.69 eV off for electrons, against 0.64, and 0.87 for holes, against 0.92. Without silica, both were about twice as far off as predicting no change. Against internal photoemission, the conduction edges of insulators other than silica lay 0.5 eV too low on silicon, on average, and 0.5 eV too high on germanium. Barriers for holes were 0.7 eV too high on average, and Al₂O₃'s and HfO₂'s on silicon 0.9 to 2.3 eV too high. Nine of the alloy channels weren't compared, SiGe among them. The channel's gap, which the barrier for electrons subtracts, is unchecked, as are the density, the permittivity and the bonds.", "properties": {}}, "known_limit": "Where our DFT code holds a lanthanide's 4f shell in the core, it uses pslibrary's PAW files with an added f projector. That projector was set by agreement with VASP, so a repeat in VASP isn't wholly independent.", "caveats": ["The potential feels no long-range field, and it sets where the ions near the interface end up, and so the interface's dipole. Melting eight pairs again in r²SCAN moved their mean barriers by up to 0.7 eV, and the standard errors leave that out.", "A stack has a gap if r²SCAN gives it over 0.3 eV at its one k-point. The others are averaged in, and the mean is unsound if they are the majority.", "The learned potential treated Tb as Y. DFT has Tb with its 4f shell in the core, so the edges leave out any 4f levels.", "By our own rule, a cell is partly crystallised if its cations' strongest Bragg peak is over half a perfect crystal's. Glassy ones have 0.15 to 0.4 of it, and some lie between.", "The hybrid's gaps of these glasses can miss those of real films by about 2 eV either way. Silica's is 9.9 eV against a measured 8.9 (Afanas'ev and Stesmans, 2000)."], "this_stack": {"electron_barrier_ev": 2.1, "hole_barrier_ev": 1.119, "r2scan_gap_at_one_k_point_ev": 0.99}, "mean_of_all_stacks": {"electron_barrier_ev": 1.836, "hole_barrier_ev": 1.381, "percent_with_a_gap": 80.0}, "partly_crystallised": false, "strongest_bragg_peak_of_the_cations": 0.234, "mean_atom_of_the_channel_faces": {"bonds_to_insulator_anions": 2.0, "bonds_to_insulator_cations": 0.0, "bonds_along_the_face": 0.0, "share_with_under_four_bonds": 0.0}, "largest_force_left_ev_angstrom": 0.073, "quench_ps": 14.1, "structure_from_learned_potential": {"lattice_angstrom": [[10.99, 0.0, 0.0], [0.0, 10.99, 0.0], [0.0, 0.0, 31.307]], "sites_fractional": [["Si", 0.9917, 0.9613, 0.4442], ["Si", 0.2704, 0.2722, 0.4386], ["Si", 0.0155, 0.5358, 0.4429], ["Si", 0.2334, 0.7272, 0.4408], ["Si", 0.5385, 0.0194, 0.4403], ["Si", 0.743, 0.2292, 0.4364], ["Si", 0.4665, 0.4787, 0.45], ["Si", 0.7808, 0.7642, 0.4409], ["Ge", 0.1196, 0.379, 0.399], ["Si", 0.3846, 0.1275, 0.3978], ["Ge", 0.1279, 0.8665, 0.3955], ["Si", 0.3781, 0.6196, 0.3997], ["Ge", 0.6191, 0.3786, 0.4004], ["Si", 0.8881, 0.1166, 0.398], ["Ge", 0.6322, 0.8681, 0.3977], ["Si", 0.8822, 0.6309, 0.3945], ["Si", 0.0008, 0.25, 0.3529], ["Ge", 0.2545, 0.003, 0.3526], ["Si", 0.0011, 0.7509, 0.3494], ["Ge", 0.2504, 0.5016, 0.3524], ["Si", 0.5026, 0.2523, 0.3521], ["Ge", 0.7541, 0.9998, 0.3517], ["Si", 0.4983, 0.747, 0.3537], ["Ge", 0.7501, 0.5005, 0.3529], ["Si", 0.1236, 0.1264, 0.3072], ["Si", 0.3764, 0.3736, 0.3072], ["Si", 0.1236, 0.6264, 0.3072], ["Si", 0.3764, 0.8736, 0.3072], ["Si", 0.6236, 0.1264, 0.3072], ["Si", 0.8764, 0.3736, 0.3072], ["Si", 0.6236, 0.6264, 0.3072], ["Si", 0.8764, 0.8736, 0.3072], ["Si", 0.9986, 0.0014, 0.2642], ["Si", 0.2514, 0.2486, 0.2642], ["Si", 0.9986, 0.5014, 0.2642], ["Si", 0.2514, 0.7486, 0.2642], ["Si", 0.4986, 0.0014, 0.2642], ["Si", 0.7514, 0.2486, 0.2642], ["Si", 0.4986, 0.5014, 0.2642], ["Si", 0.7514, 0.7486, 0.2642], ["Ge", 0.1236, 0.3736, 0.2204], ["Si", 0.3764, 0.1264, 0.2204], ["Ge", 0.1236, 0.8736, 0.2204], ["Si", 0.3764, 0.6264, 0.2204], ["Ge", 0.6236, 0.3736, 0.2204], ["Si", 0.8764, 0.1264, 0.2204], ["Ge", 0.6236, 0.8736, 0.2204], ["Si", 0.8764, 0.6264, 0.2204], ["Si", 0.9986, 0.2486, 0.1755], ["Ge", 0.2514, 0.0014, 0.1755], ["Si", 0.9986, 0.7486, 0.1755], ["Ge", 0.2514, 0.5014, 0.1755], ["Si", 0.4986, 0.2486, 0.1755], ["Ge", 0.7514, 0.0014, 0.1755], ["Si", 0.4986, 0.7486, 0.1755], ["Ge", 0.7514, 0.5014, 0.1755], ["Si", 0.1236, 0.1264, 0.1316], ["Si", 0.3764, 0.3736, 0.1316], ["Si", 0.1236, 0.6264, 0.1316], ["Si", 0.3764, 0.8736, 0.1316], ["Si", 0.6236, 0.1264, 0.1316], ["Si", 0.8764, 0.3736, 0.1316], ["Si", 0.6236, 0.6264, 0.1316], ["Si", 0.8764, 0.8736, 0.1316], ["Si", 0.991, 0.007, 0.0878], ["Si", 0.2497, 0.248, 0.0879], ["Si", 0.9997, 0.5005, 0.0873], ["Si", 0.2489, 0.7512, 0.087], ["Si", 0.4951, 0.0041, 0.0877], ["Si", 0.7514, 0.2543, 0.0884], ["Si", 0.4988, 0.5027, 0.0909], ["Si", 0.7454, 0.7601, 0.0895], ["Ge", 0.1238, 0.3684, 0.042], ["Si", 0.3673, 0.1203, 0.0427], ["Ge", 0.1101, 0.8756, 0.0446], ["Si", 0.3843, 0.6249, 0.0459], ["Ge", 0.623, 0.3835, 0.0461], ["Si", 0.8766, 0.1421, 0.0416], ["Ge", 0.6264, 0.8899, 0.0418], ["Si", 0.8713, 0.6369, 0.0494], ["Si", 0.0173, 0.239, 0.993], ["Ge", 0.2032, 0.0236, 0.9964], ["Si", 0.9846, 0.7474, 0.0008], ["Ge", 0.2901, 0.4662, 0.0013], ["Si", 0.4957, 0.2534, 0.0066], ["Ge", 0.7297, 0.0543, 0.9909], ["Si", 0.5154, 0.7445, 0.0034], ["Ge", 0.7294, 0.5442, 0.0024], ["O", 0.9884, 0.4945, 0.6111], ["O", 0.0933, 0.7277, 0.8968], ["O", 0.589, 0.0739, 0.5905], ["O", 0.219, 0.9312, 0.9472], ["O", 0.3973, 0.9979, 0.8502], ["Tb", 0.0616, 0.5483, 0.5485], ["O", 0.9427, 0.5101, 0.4875], ["O", 0.6407, 0.1275, 0.4557], ["O", 0.4931, 0.7137, 0.5786], ["O", 0.3445, 0.2182, 0.8965], ["O", 0.5949, 0.4186, 0.9217], ["Tb", 0.4288, 0.5168, 0.7995], ["N", 0.1804, 0.1664, 0.6193], ["O", 0.7923, 0.0904, 0.9399], ["Tb", 0.8625, 0.8471, 0.6896], ["O", 0.6187, 0.4587, 0.6371], ["Tb", 0.2926, 0.0163, 0.4958], ["Tb", 0.8897, 0.5568, 0.7456], ["Tb", 0.7318, 0.4802, 0.5023], ["O", 0.2926, 0.5244, 0.8513], ["Tb", 0.006, 0.2599, 0.6046], ["O", 0.2646, 0.5349, 0.5439], ["O", 0.455, 0.12, 0.7612], ["O", 0.4262, 0.8126, 0.9707], ["O", 0.0781, 0.4026, 0.8783], ["O", 0.7404, 0.6835, 0.6836], ["O", 0.5256, 0.5338, 0.735], ["O", 0.8319, 0.4311, 0.6932], ["Tb", 0.4068, 0.4068, 0.9031], ["Tb", 0.6716, 0.0597, 0.7544], ["O", 0.9936, 0.9531, 0.729], ["O", 0.7905, 0.3044, 0.8732], ["Tb", 0.9854, 0.1977, 0.503], ["Tb", 0.9148, 0.7425, 0.829], ["O", 0.0761, 0.6491, 0.9788], ["Tb", 0.3665, 0.0931, 0.603], ["Tb", 0.8047, 0.0813, 0.8615], ["O", 0.8524, 0.883, 0.8755], ["O", 0.2679, 0.9477, 0.5599], ["Tb", 0.1092, 0.0525, 0.6785], ["O", 0.2185, 0.0318, 0.7411], ["O", 0.3888, 0.1583, 0.5333], ["O", 0.3492, 0.786, 0.8872], ["Tb", 0.2232, 0.7151, 0.8382], ["Tb", 0.4523, 0.1738, 0.83], ["O", 0.6272, 0.6661, 0.9794], ["O", 0.5941, 0.9182, 0.9014], ["O", 0.7418, 0.855, 0.6002], ["O", 0.7009, 0.2552, 0.7368], ["Tb", 0.587, 0.3774, 0.6986], ["Tb", 0.5658, 0.8689, 0.646], ["Tb", 0.1158, 0.6908, 0.6448], ["Tb", 0.5842, 0.1653, 0.5298], ["Tb", 0.9111, 0.259, 0.7176], ["O", 0.8087, 0.5052, 0.9557], ["Tb", 0.0962, 0.7941, 0.7477], ["O", 0.9052, 0.8235, 0.9655], ["O", 0.6123, 0.6848, 0.8651], ["O", 0.078, 0.3363, 0.5414], ["Tb", 0.5212, 0.486, 0.5795], ["O", 0.8332, 0.7533, 0.7652], ["N", 0.3685, 0.7226, 0.7858], ["Tb", 0.3042, 0.7316, 0.5491], ["O", 0.5788, 0.8865, 0.7738], ["O", 0.1199, 0.2509, 0.7047], ["O", 0.6215, 0.3519, 0.5408], ["Tb", 0.3513, 0.627, 0.7121], ["O", 0.7258, 0.5771, 0.5645], ["N", 0.701, 0.9712, 0.6856], ["O", 0.2751, 0.5191, 0.9476], ["O", 0.8776, 0.8715, 0.4569], ["Tb", 0.7207, 0.7784, 0.9154], ["Tb", 0.0633, 0.9366, 0.5727], ["Tb", 0.2542, 0.7216, 0.943], ["N", 0.3644, 0.371, 0.4642], ["O", 0.0575, 0.6223, 0.7948], ["Tb", 0.2875, 0.2306, 0.745], ["O", 0.0132, 0.9017, 0.6394], ["Tb", 0.0228, 0.9169, 0.9131], ["O", 0.4886, 0.7659, 0.6982], ["O", 0.4952, 0.9758, 0.4874], ["O", 0.4025, 0.3034, 0.6912], ["Tb", 0.6648, 0.7572, 0.5483], ["O", 0.2555, 0.5519, 0.6569], ["N", 0.107, 0.1339, 0.969], ["O", 0.9153, 0.1581, 0.6573], ["O", 0.4024, 0.3483, 0.982], ["O", 0.3827, 0.3431, 0.5945], ["N", 0.9213, 0.1152, 0.5633], ["Tb", 0.6899, 0.5068, 0.8655], ["O", 0.0222, 0.0778, 0.8718], ["Tb", 0.3909, 0.929, 0.7309], ["O", 0.5984, 0.1755, 0.9783], ["Tb", 0.2807, 0.3349, 0.5328], ["O", 0.1968, 0.1993, 0.4777], ["Tb", 0.1262, 0.4259, 0.8096], ["O", 0.2845, 0.8028, 0.4817], ["O", 0.9944, 0.6788, 0.6997], ["Tb", 0.6337, 0.711, 0.7429], ["Tb", 0.7499, 0.3051, 0.9393], ["O", 0.5159, 0.3785, 0.8392], ["O", 0.284, 0.437, 0.7627], ["O", 0.9519, 0.3827, 0.7741], ["O", 0.1917, 0.2242, 0.8131], ["Tb", 0.4109, 0.9715, 0.9164], ["Tb", 0.7678, 0.3063, 0.802], ["O", 0.8058, 0.2841, 0.4798], ["Tb", 0.7789, 0.0503, 0.6172], ["O", 0.6423, 0.1329, 0.826], ["Tb", 0.2604, 0.3536, 0.6499], ["O", 0.7347, 0.6974, 0.4838], ["O", 0.9609, 0.3225, 0.9552], ["Tb", 0.0619, 0.0606, 0.7967], ["O", 0.2304, 0.7857, 0.6982], ["O", 0.5357, 0.5387, 0.4908], ["O", 0.0598, 0.9994, 0.4891], ["O", 0.7363, 0.5166, 0.7951], ["N", 0.1133, 0.7347, 0.5736], ["O", 0.4026, 0.9831, 0.6601], ["Tb", 0.14, 0.2227, 0.8939], ["O", 0.8549, 0.6195, 0.8815], ["Tb", 0.9952, 0.5338, 0.9214], ["Tb", 0.5015, 0.832, 0.8356], ["Tb", 0.7976, 0.546, 0.6368], ["O", 0.1273, 0.6295, 0.4582], ["O", 0.0819, 0.8638, 0.816], ["N", 0.871, 0.1256, 0.7911]]}, "structure_after_r2scan": {"lattice_angstrom": [[10.99, 0.0, 0.0], [0.0, 10.99, 0.0], [0.0, 0.0, 31.307]], "sites_fractional": [["Si", 0.9904, 0.9592, 0.4421], ["Si", 0.2711, 0.2674, 0.4364], ["Si", 0.0161, 0.5276, 0.4405], ["Si", 0.2311, 0.7212, 0.4383], ["Si", 0.5366, 0.0147, 0.4368], ["Si", 0.7425, 0.223, 0.4347], ["Si", 0.4672, 0.4749, 0.4471], ["Si", 0.7825, 0.7593, 0.4395], ["Ge", 0.1202, 0.3735, 0.3974], ["Si", 0.3844, 0.124, 0.3958], ["Ge", 0.1263, 0.8632, 0.3945], ["Si", 0.3785, 0.6166, 0.3983], ["Ge", 0.6212, 0.3743, 0.3995], ["Si", 0.8888, 0.1141, 0.3968], ["Ge", 0.6321, 0.8623, 0.3966], ["Si", 0.8837, 0.6272, 0.3934], ["Si", 0.9994, 0.2483, 0.3517], ["Ge", 0.2528, 0.0008, 0.3518], ["Si", 0.9999, 0.7492, 0.3485], ["Ge", 0.2496, 0.5005, 0.3515], ["Si", 0.5023, 0.251, 0.3512], ["Ge", 0.753, 0.9977, 0.3512], ["Si", 0.4969, 0.7451, 0.3525], ["Ge", 0.7498, 0.4994, 0.3522], ["Si", 0.1236, 0.1264, 0.3072], ["Si", 0.3764, 0.3736, 0.3072], ["Si", 0.1236, 0.6264, 0.3072], ["Si", 0.3764, 0.8736, 0.3072], ["Si", 0.6236, 0.1264, 0.3072], ["Si", 0.8764, 0.3736, 0.3072], ["Si", 0.6236, 0.6264, 0.3072], ["Si", 0.8764, 0.8736, 0.3072], ["Si", 0.9986, 0.0014, 0.2642], ["Si", 0.2514, 0.2486, 0.2642], ["Si", 0.9986, 0.5014, 0.2642], ["Si", 0.2514, 0.7486, 0.2642], ["Si", 0.4986, 0.0014, 0.2642], ["Si", 0.7514, 0.2486, 0.2642], ["Si", 0.4986, 0.5014, 0.2642], ["Si", 0.7514, 0.7486, 0.2642], ["Ge", 0.1236, 0.3736, 0.2204], ["Si", 0.3764, 0.1264, 0.2204], ["Ge", 0.1236, 0.8736, 0.2204], ["Si", 0.3764, 0.6264, 0.2204], ["Ge", 0.6236, 0.3736, 0.2204], ["Si", 0.8764, 0.1264, 0.2204], ["Ge", 0.6236, 0.8736, 0.2204], ["Si", 0.8764, 0.6264, 0.2204], ["Si", 0.9986, 0.2486, 0.1755], ["Ge", 0.2514, 0.0014, 0.1755], ["Si", 0.9986, 0.7486, 0.1755], ["Ge", 0.2514, 0.5014, 0.1755], ["Si", 0.4986, 0.2486, 0.1755], ["Ge", 0.7514, 0.0014, 0.1755], ["Si", 0.4986, 0.7486, 0.1755], ["Ge", 0.7514, 0.5014, 0.1755], ["Si", 0.1236, 0.1264, 0.1316], ["Si", 0.3764, 0.3736, 0.1316], ["Si", 0.1236, 0.6264, 0.1316], ["Si", 0.3764, 0.8736, 0.1316], ["Si", 0.6236, 0.1264, 0.1316], ["Si", 0.8764, 0.3736, 0.1316], ["Si", 0.6236, 0.6264, 0.1316], ["Si", 0.8764, 0.8736, 0.1316], ["Si", 0.9914, 0.0051, 0.0877], ["Si", 0.2487, 0.247, 0.0877], ["Si", 0.9996, 0.5005, 0.0877], ["Si", 0.2478, 0.7509, 0.0866], ["Si", 0.4952, 0.0025, 0.0878], ["Si", 0.7514, 0.2543, 0.0884], ["Si", 0.4982, 0.5026, 0.0908], ["Si", 0.7452, 0.7603, 0.0896], ["Ge", 0.1212, 0.368, 0.0419], ["Si", 0.3638, 0.1144, 0.0429], ["Ge", 0.1069, 0.8713, 0.0436], ["Si", 0.3816, 0.623, 0.0452], ["Ge", 0.6202, 0.3803, 0.0463], ["Si", 0.8761, 0.1402, 0.0418], ["Ge", 0.6236, 0.886, 0.0416], ["Si", 0.8692, 0.6346, 0.0499], ["Si", 0.017, 0.2354, 0.9932], ["Ge", 0.1998, 0.0175, 0.9952], ["Si", 0.9822, 0.7397, 1.0], ["Ge", 0.2892, 0.4604, 0.001], ["Si", 0.4922, 0.2482, 0.0079], ["Ge", 0.7245, 0.0513, 0.9931], ["Si", 0.515, 0.7398, 0.0026], ["Ge", 0.728, 0.5383, 0.0039], ["O", 0.9921, 0.5069, 0.6101], ["O", 0.0918, 0.7011, 0.899], ["O", 0.5927, 0.0553, 0.5893], ["O", 0.2144, 0.9242, 0.9462], ["O", 0.3858, 0.9875, 0.8476], ["Tb", 0.0641, 0.5431, 0.5461], ["O", 0.9441, 0.4938, 0.4845], ["O", 0.639, 0.121, 0.4518], ["O", 0.4909, 0.6943, 0.5786], ["O", 0.3426, 0.1998, 0.8967], ["O", 0.5895, 0.4082, 0.9211], ["Tb", 0.4157, 0.5038, 0.7975], ["N", 0.1661, 0.1242, 0.6132], ["O", 0.7804, 0.0761, 0.9407], ["Tb", 0.8629, 0.8286, 0.6929], ["O", 0.6134, 0.4373, 0.6367], ["Tb", 0.2937, 0.009, 0.4933], ["Tb", 0.8898, 0.539, 0.7409], ["Tb", 0.7254, 0.4686, 0.5003], ["O", 0.2853, 0.5076, 0.8509], ["Tb", 0.0036, 0.2385, 0.6053], ["O", 0.2698, 0.5241, 0.5431], ["O", 0.4521, 0.1104, 0.7587], ["O", 0.4335, 0.8055, 0.9668], ["O", 0.0709, 0.3882, 0.8789], ["O", 0.7531, 0.6485, 0.6872], ["O", 0.5175, 0.5195, 0.734], ["O", 0.8511, 0.4048, 0.6866], ["Tb", 0.3999, 0.3922, 0.9029], ["Tb", 0.6684, 0.0443, 0.7539], ["O", 0.9959, 0.9338, 0.7306], ["O", 0.7822, 0.2882, 0.8734], ["Tb", 0.9849, 0.1945, 0.5022], ["Tb", 0.8975, 0.7178, 0.8259], ["O", 0.0761, 0.6392, 0.9807], ["Tb", 0.3646, 0.0884, 0.6012], ["Tb", 0.7877, 0.0622, 0.8638], ["O", 0.8421, 0.8638, 0.8736], ["O", 0.2797, 0.9376, 0.5571], ["Tb", 0.1115, 0.0237, 0.6779], ["O", 0.2142, 0.0129, 0.7435], ["O", 0.3934, 0.15, 0.5306], ["O", 0.3395, 0.7768, 0.8862], ["Tb", 0.2118, 0.6948, 0.8397], ["Tb", 0.4452, 0.1646, 0.8281], ["O", 0.6258, 0.6578, 0.9797], ["O", 0.5896, 0.9116, 0.8955], ["O", 0.7368, 0.832, 0.5997], ["O", 0.698, 0.2432, 0.7353], ["Tb", 0.5735, 0.3577, 0.6983], ["Tb", 0.5604, 0.866, 0.6433], ["Tb", 0.1082, 0.6776, 0.6418], ["Tb", 0.589, 0.15, 0.5282], ["Tb", 0.9076, 0.2336, 0.7161], ["O", 0.806, 0.492, 0.9583], ["Tb", 0.1097, 0.7779, 0.7494], ["O", 0.9049, 0.8082, 0.9623], ["O", 0.6027, 0.6718, 0.8621], ["O", 0.0801, 0.3272, 0.5429], ["Tb", 0.5113, 0.4723, 0.5801], ["O", 0.8252, 0.7432, 0.7623], ["N", 0.3418, 0.7127, 0.7811], ["Tb", 0.3072, 0.7249, 0.5465], ["O", 0.5685, 0.8703, 0.7721], ["O", 0.1205, 0.2311, 0.6988], ["O", 0.6061, 0.3416, 0.5378], ["Tb", 0.3497, 0.6229, 0.7082], ["O", 0.7201, 0.5586, 0.563], ["N", 0.6998, 0.9536, 0.6853], ["O", 0.2707, 0.5081, 0.947], ["O", 0.8756, 0.8701, 0.4546], ["Tb", 0.7096, 0.7634, 0.9137], ["Tb", 0.0747, 0.9375, 0.5734], ["Tb", 0.2547, 0.7122, 0.9449], ["N", 0.3635, 0.3688, 0.4605], ["O", 0.0481, 0.6055, 0.7949], ["Tb", 0.2763, 0.2126, 0.7447], ["O", 0.0036, 0.8831, 0.638], ["Tb", 0.0194, 0.8904, 0.9065], ["O", 0.4914, 0.7526, 0.6947], ["O", 0.4946, 0.9692, 0.4837], ["O", 0.3888, 0.2911, 0.69], ["Tb", 0.6603, 0.74, 0.5471], ["O", 0.2535, 0.5395, 0.6544], ["N", 0.1118, 0.1352, 0.9697], ["O", 0.9182, 0.1288, 0.6567], ["O", 0.3987, 0.3405, 0.9818], ["O", 0.3714, 0.3199, 0.5951], ["N", 0.9183, 0.105, 0.5618], ["Tb", 0.6807, 0.4911, 0.8633], ["O", 0.0093, 0.0647, 0.8718], ["Tb", 0.3901, 0.9181, 0.7299], ["O", 0.5943, 0.1697, 0.9793], ["Tb", 0.2816, 0.3258, 0.5302], ["O", 0.1975, 0.1959, 0.4755], ["Tb", 0.1165, 0.4083, 0.8102], ["O", 0.2845, 0.7958, 0.4789], ["O", 0.0057, 0.6665, 0.7026], ["Tb", 0.6323, 0.6931, 0.7422], ["Tb", 0.7456, 0.2958, 0.9403], ["O", 0.5091, 0.3696, 0.838], ["O", 0.2746, 0.4136, 0.7635], ["O", 0.9491, 0.3621, 0.7717], ["O", 0.1806, 0.2071, 0.8138], ["Tb", 0.4046, 0.9696, 0.9144], ["Tb", 0.7685, 0.2896, 0.8014], ["O", 0.7997, 0.2723, 0.4799], ["Tb", 0.7849, 0.0244, 0.6158], ["O", 0.6338, 0.122, 0.8249], ["Tb", 0.2467, 0.3432, 0.6499], ["O", 0.739, 0.6893, 0.4821], ["O", 0.9574, 0.3125, 0.9545], ["Tb", 0.0511, 0.0407, 0.7982], ["O", 0.2293, 0.785, 0.6934], ["O", 0.5352, 0.5371, 0.4875], ["O", 0.0594, 0.9985, 0.4865], ["O", 0.7406, 0.5099, 0.7933], ["N", 0.118, 0.7303, 0.5706], ["O", 0.3991, 0.9805, 0.66], ["Tb", 0.132, 0.2073, 0.8941], ["O", 0.8434, 0.6042, 0.8828], ["Tb", 0.9907, 0.5225, 0.9228], ["Tb", 0.4891, 0.8212, 0.8343], ["Tb", 0.795, 0.5268, 0.6347], ["O", 0.1268, 0.6222, 0.4561], ["O", 0.0667, 0.8448, 0.8216], ["N", 0.8597, 0.1058, 0.7899]]}, "definitions": "The barrier for holes is the channel's valence edge less the insulator's, and that for electrons is the insulator's conduction edge less the channel's. By our own rule, the glass's valence edge passes over one filled level for every 20 anions, which in oxides usually puts it 0.2 to 0.7 eV under the highest, and with nitrogen can put it further. Its conduction edge passes over up to as many empty levels that are spread over fewer than ten atoms.", "run_times": ["r²SCAN and HSE06 on the channel's crystal in our DFT code (8 atoms): 120 s on 16 vCPUs (Intel Xeon).", "melt, quench and vibrations of the glass with PET-MAD, 6 runs (97 atoms): 5,318 to 5,458 s each on 4 vCPUs (AMD EPYC).", "r²SCAN relaxation of the glass in our DFT code, 6 runs (97 atoms): 115 to 506 s each on 16 vCPUs (AMD EPYC, Intel Xeon).", "levels of the glass in our DFT code, once with HSE06 and twice with dielectric-dependent PBE0, 6 runs (97 atoms): 297 to 489 s each on 16 vCPUs (AMD EPYC, Intel Xeon).", "melt and quench of the insulator on the channel with PET-MAD, 10 runs (215 atoms): 557 to 1,071 s each on 16 vCPUs (AMD EPYC, Intel Xeon).", "r²SCAN relaxation of the stack in our DFT code, 10 runs (215 atoms): 243 to 434 s each on 16 vCPUs (AMD EPYC, Intel Xeon)."]}